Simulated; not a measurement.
{"formula": "SiC", "crystal": "4H-SiC", "space_group": "P6_3mc", "property": "how much a point defect lowers the lattice thermal conductivity", "of": {"defect": "Ti between the atoms", "charge": 2, "unpaired_electrons": 2, "masses_amu": {"Ti": 47.9}, "1e20_per_cm3_as_percent_of_the_atoms": 0.1}, "series": ["Defects between the atoms in 4H-SiC, at a charge of +2, as scatterers of heat", "Ti between the atoms in 4H-SiC, at each charge, as a scatterer of heat", "Ti between the atoms in different crystals, at a charge of +2, as a scatterer of heat"], "method": {"programs": "VASP 6.6.1 for the forces, phono3py 4.13 for three-phonon scattering and the Boltzmann equation, FourPhonon 1.3 for four-phonon scattering, and our own scripts for the sum over the three lowest branches, isotope scattering (by Tamura's formula), relaxations, force constants and T-matrix", "steps": ["The defect's spin and starting structure were taken from a separate search of ours in VASP, among several structures. By that search's energies in r²SCAN, set against HSE06's band edges, this is its stable charge for Fermi levels from 0.85 to 1.96 eV above the valence-band top, in a gap of 3.14 eV.", "It was relaxed in r²SCAN in supercells of 72 and 256 sites, and from r²SCAN's structure in HSE06 and in PBEsol in 72, each at that method's own lattice constants, in a uniform background charge, with its spin held. Since one k-point can distort a defect in the small supercell, r²SCAN relaxed it there with 3 symmetric ones, and the force that one alone then leaves was taken out of the other two methods' relaxations. Its distances and stretching constants are given for the large supercell in r²SCAN, and for the small one in the other two. ", "In each of those, force constants were calculated for the guest and its first neighbours, and for any far-moved or spin-bearing atoms and their neighbours, by moves of ±0.02 Å, with symmetry used for equivalent atoms. HSE06 and PBEsol take the change from the small supercell to the large one from r²SCAN. Further out, to about 8 Å, the change in the force constants comes from the defect's strain and the pure crystal's third-order constants.", "Each phonon's rate of scattering is the T-matrix's, which holds to all orders for one defect in an endless crystal (after Mingo and others, 2010). It's averaged over the defect's orientations, multiplied by the concentration, and added to the phonon's other rates. A rate that is given for a frequency is a weighted mean over the phonons within about 12% of it, each scaled to it as the fourth power (or within about 20% and as the square, for the pure crystal's). So near a sharp resonance it can be far from the rate at that very frequency. Mass and bonds interfere, so their separate parts don't add up to the whole. A resonance here is a frequency at which one scattering channel's phase shift rises through an odd multiple of π/2, where that channel scatters as strongly as it can. It may be sharp or very broad, and is counted only if the shift goes on by at least 0.1π before it falls back. The shifts are found with the crystal's spectrum smoothed over about 0.2% of its highest frequency, so a resonance that needs a sharper feature of that spectrum, such as a flat band's edge, isn't counted. In 200 tests on coarser grids of frequencies and wavevectors, 96% gave the same result within 3%. In the others the lowest resonance moved by up to 60%, or was found on only one grid.", "The pure crystal was relaxed in each method, at 0 K and with no thermal expansion. HSE06's was relaxed in r²SCAN with the hybrid's change in the forces and stress added, as found in a supercell of 72 atoms.", "Its harmonic force constants come from moving each atom by ±0.02 Å, in r²SCAN in a supercell of 256 atoms. HSE06's and PBEsol's are those, plus the method's own difference from r²SCAN in 72 atoms. Each supercell has one k-point, away from Γ, and a cutoff of 420 eV. The dipoles' long-range part has VASP's Born charges in PBEsol, and the electronic permittivity in r²SCAN from our DFT code. It's multiplied by 1.02 in HSE06 and 0.92 in PBEsol, as fitted to their distant force constants.", "Its third- and fourth-order constants were fitted to the forces in small, randomly shaken supercells, in r²SCAN and in PBEsol. HSE06 has no fit of its own. It takes r²SCAN's, with the third order multiplied by 1.03, the ratio of the two methods' cubic forces in one shaken supercell.", "The conductivity is the lattice's alone, with three-phonon, four-phonon and natural isotope scattering, and is a mean over directions unless one is named. Relaxation times were summed over a mesh of 3,703 wavevectors, except in the three lowest branches, which our own script summed over 6,000 distinct ones that crowd towards Γ. There the three- and four-phonon rates are interpolated, with the three-phonon ones near Γ calculated on meshes two and four times as fine. For longer waves than were calculated, both are taken to fall as the square of the frequency. What the full solution of the Boltzmann equation adds to the relaxation times' result was taken from a mesh of 1,125 wavevectors, and the tunnelling between branches was added."], "known_error": "This method missed our pass mark against measurements at 300 K. For 11 impurities that give few free carriers, r²SCAN's added thermal resistivity is typically off by a factor of 1.6, either way, where the mark was 1.5. The worst three are off by 2.5 to 3, and the conductivity itself typically by 22%. Of 21 pairs of their samples that differ clearly, 15 are in the right order. A twelfth impurity gave no result. No interstitial is in that check. It's much worse for dopants that give free carriers. For five in Si, 3C-SiC and GaN, the measured added resistivity is typically four times r²SCAN's, and can be far more, probably because the carriers' own scattering is left out. So these values aren't those of a crystal with that many free carriers. The change in the force constants is cut off beyond the nearest atoms, in every method alike. Against r²SCAN's own forces for a frozen sound wave, on ten dopants, that put the bonds' part of the scattering off by about 10% in the middle of the acoustic band, and by a typical factor of 1.5 (2.7 at worst) at the lowest frequencies tested, either way. Against published calculations of 12 defects, r²SCAN's added resistivity is within 40% for nine. For three shallow dopants it's about two to four times smaller than theirs, which we haven't explained."}, "results": {"r²SCAN": {"mean_conductivity_at_300_K_without_free_carriers_W_per_m_K": {"pure": 412, "1e17 per cm³": 411, "1e18 per cm³": 404, "1e19 per cm³": 350, "1e20 per cm³": 201, "1e21 per cm³": 76.7}, "defects_per_cm3_that_lower_it_by": {"a tenth": 6e+18, "half": 9.3e+19}, "with_1e20_defects_per_cm3": {"fall_at_300_K_percent": 51, "added_thermal_resistivity_at_300_K_m_K_per_kW": 2.5, "conductivity_at_300_K_with_part_of_the_scattering_W_per_m_K": {"the change of the bonds alone, as if the guest had no mass": 258}, "other_conductivities_W_per_m_K": {"across c, at 300 K": {"pure": 438, "with_defects": 209}, "along c, at 300 K": {"pure": 360, "with_defects": 185}, "at 200 K": {"pure": 898, "with_defects": 348}, "at 400 K": {"pure": 260, "with_defects": 145}, "at 600 K": {"pure": 150, "with_defects": 97.1}, "with boundaries that limit free paths to 20 nm, at 300 K": {"pure": 32.1, "with_defects": 22.7}, "with boundaries that limit free paths to 100 nm, at 300 K": {"pure": 93.8, "with_defects": 48.0}, "with boundaries that limit free paths to 1000 nm, at 300 K": {"pure": 233, "with_defects": 97.1}}, "below_which_half_of_the_heat_is_carried_by_relaxation_times_at_300_K": {"frequency_THz": {"pure": 5.1}, "free_path_nm": {"pure": 700}}, "mean_scattering_rates_of_phonons_at_300_K_per_ns": {"2 THz": {"by_the_defects": 0.3, "by_their_bonds_alone": 0.078, "in_the_pure_crystal": 1.9}, "3 THz": {"by_the_defects": 1.7, "by_their_bonds_alone": 0.46, "in_the_pure_crystal": 6.6}, "4 THz": {"by_the_defects": 6.4, "by_their_bonds_alone": 1.7, "in_the_pure_crystal": 6.6}, "6 THz": {"by_their_bonds_alone": 19, "in_the_pure_crystal": 22}, "8 THz": {"by_the_defects": 140, "in_the_pure_crystal": 30}, "12 THz": {"in_the_pure_crystal": 100}}}, "lowest_resonance": {"frequency_THz": 6.3}, "the_guest's_neighbours": [{"to": "3 C", "distance_Å": 2.09, "stretching_constant_eV_per_Å2": 10.2}, {"to": "3 Si", "distance_Å": 2.23, "stretching_constant_eV_per_Å2": 14.9}, {"to": "3 C", "distance_Å": 2.35, "stretching_constant_eV_per_Å2": 2.9}], "principal_stiffnesses_against_moving_that_atom_alone_eV_per_Å2": {"Ti": [25.7, 29.9, 29.9]}}, "HSE06": {"mean_conductivity_at_300_K_without_free_carriers_W_per_m_K": {"pure": 454, "1e17 per cm³": 453, "1e18 per cm³": 445, "1e19 per cm³": 385, "1e20 per cm³": 217, "1e21 per cm³": 81.5}, "defects_per_cm3_that_lower_it_by": {"a tenth": 5.9e+18, "half": 8.9e+19}, "with_1e20_defects_per_cm3": {"fall_at_300_K_percent": 52, "added_thermal_resistivity_at_300_K_m_K_per_kW": 2.4, "conductivity_at_300_K_with_part_of_the_scattering_W_per_m_K": {"the change of the bonds alone, as if the guest had no mass": 285}, "other_conductivities_W_per_m_K": {"across c, at 300 K": {"pure": 482, "with_defects": 226}, "along c, at 300 K": {"pure": 396, "with_defects": 201}, "at 200 K": {"pure": 973, "with_defects": 369}, "at 400 K": {"pure": 287, "with_defects": 158}, "at 600 K": {"pure": 165, "with_defects": 106}, "with boundaries that limit free paths to 20 nm, at 300 K": {"pure": 33.0, "with_defects": 23.5}, "with boundaries that limit free paths to 100 nm, at 300 K": {"pure": 98.2, "with_defects": 50.2}, "with boundaries that limit free paths to 1000 nm, at 300 K": {"pure": 251, "with_defects": 104}}, "below_which_half_of_the_heat_is_carried_by_relaxation_times_at_300_K": {"frequency_THz": {"pure": 5.1}, "free_path_nm": {"pure": 820}}, "mean_scattering_rates_of_phonons_at_300_K_per_ns": {"2 THz": {"in_the_pure_crystal": 1.8}, "3 THz": {"in_the_pure_crystal": 6.0}, "4 THz": {"in_the_pure_crystal": 5.9}, "6 THz": {"in_the_pure_crystal": 20}, "8 THz": {"in_the_pure_crystal": 30}, "12 THz": {"in_the_pure_crystal": 91}}}, "lowest_resonance": {"frequency_THz": 6.5}, "the_guest's_neighbours": [{"to": "3 C", "distance_Å": 2.08, "stretching_constant_eV_per_Å2": 10.5}, {"to": "3 Si", "distance_Å": 2.21, "stretching_constant_eV_per_Å2": 15.4}, {"to": "3 C", "distance_Å": 2.34, "stretching_constant_eV_per_Å2": 3.2}], "principal_stiffnesses_against_moving_that_atom_alone_eV_per_Å2": {"Ti": [26.1, 30.6, 30.6]}}, "PBEsol": {"mean_conductivity_at_300_K_without_free_carriers_W_per_m_K": {"pure": 415, "1e17 per cm³": 414, "1e18 per cm³": 406, "1e19 per cm³": 350, "1e20 per cm³": 194, "1e21 per cm³": 73.1}, "defects_per_cm3_that_lower_it_by": {"a tenth": 5.7e+18, "half": 8.3e+19}, "with_1e20_defects_per_cm3": {"fall_at_300_K_percent": 53, "added_thermal_resistivity_at_300_K_m_K_per_kW": 2.7, "conductivity_at_300_K_with_part_of_the_scattering_W_per_m_K": {"the change of the bonds alone, as if the guest had no mass": 256}, "other_conductivities_W_per_m_K": {"across c, at 300 K": {"pure": 440, "with_defects": 202}, "along c, at 300 K": {"pure": 363, "with_defects": 180}, "at 200 K": {"pure": 888, "with_defects": 328}, "at 400 K": {"pure": 262, "with_defects": 142}, "at 600 K": {"pure": 151, "with_defects": 96.1}, "with boundaries that limit free paths to 20 nm, at 300 K": {"pure": 31.6, "with_defects": 22.3}, "with boundaries that limit free paths to 100 nm, at 300 K": {"pure": 92.0, "with_defects": 46.8}, "with boundaries that limit free paths to 1000 nm, at 300 K": {"pure": 230, "with_defects": 94.7}}, "below_which_half_of_the_heat_is_carried_by_relaxation_times_at_300_K": {"frequency_THz": {"pure": 4.9}, "free_path_nm": {"pure": 850}}, "mean_scattering_rates_of_phonons_at_300_K_per_ns": {"2 THz": {"by_the_defects": 0.35, "by_their_bonds_alone": 0.086, "in_the_pure_crystal": 2.2}, "3 THz": {"by_the_defects": 2.0, "by_their_bonds_alone": 0.51, "in_the_pure_crystal": 6.0}, "4 THz": {"by_the_defects": 7.7, "by_their_bonds_alone": 1.9}, "6 THz": {"by_their_bonds_alone": 44, "in_the_pure_crystal": 23}, "8 THz": {"by_their_bonds_alone": 99, "in_the_pure_crystal": 35}, "12 THz": {"by_their_bonds_alone": 180, "in_the_pure_crystal": 100}}}, "lowest_resonance": {"frequency_THz": 6.0}, "the_guest's_neighbours": [{"to": "3 C", "distance_Å": 2.08, "stretching_constant_eV_per_Å2": 9.7}, {"to": "3 Si", "distance_Å": 2.23, "stretching_constant_eV_per_Å2": 14.1}, {"to": "3 C", "distance_Å": 2.35, "stretching_constant_eV_per_Å2": 2.7}, {"to": "3 Si", "distance_Å": 2.5, "stretching_constant_eV_per_Å2": 6.0}], "principal_stiffnesses_against_moving_that_atom_alone_eV_per_Å2": {"Ti": [23.8, 28.2, 28.2]}}}, "structure": {"host": {"cell_in_Å": {"r²SCAN": {"a": 3.076, "c": 10.071}, "HSE06": {"a": 3.069, "c": 10.048}, "PBEsol": {"a": 3.079, "c": 10.08}}, "sites_in_r²SCAN": [["Si", "2a", 0.0, 0.0, 0.0], ["Si", "2b", 0.3333, 0.6667, 0.25], ["C", "2a", 0.0, 0.0, 0.1874], ["C", "2b", 0.3333, 0.6667, 0.4381]], "starting_structure": "a calculated one from the Alexandria database"}, "the_guest's_place_in_r²SCAN_as_fractions_of_the_cell": [0.667, 0.333, 0.34], "nearby_atoms_in_r²SCAN_in_Å_from_the_guest_with_x_along_a_and_y_in_the_plane_of_a_and_b": [["Ti", 0.0, 0.0, 0.0], ["C", -1.58, 0.91, 1.03], ["C", 0.0, -1.82, 1.03], ["C", 1.58, 0.91, 1.03], ["Si", -1.71, 0.99, -1.04], ["Si", 0.0, -1.97, -1.04], ["Si", 1.71, 0.99, -1.04], ["C", 1.54, -0.89, -1.54], ["C", 0.0, 1.78, -1.54], ["C", -1.54, -0.89, -1.54], ["Si", -1.62, -0.94, 1.69], ["Si", 1.62, -0.94, 1.69], ["Si", 0.0, 1.87, 1.69]]}, "notes": {"on all the methods": ["These values are for this defect alone, spread at random, with no clusters or precipitates. The higher concentrations may be far more than the crystal can dissolve.", "A charged defect comes with free carriers or with other defects that balance its charge, and their own scattering is left out, as is any heat that carriers conduct. For a shallow dopant, the free carriers can scatter more than the dopant does.", "The charge's pull on the ions is included only within the supercell. In 16 tests in r²SCAN, carrying it on to 11 Å by Coulomb's law typically raised the added resistivity by about 10% (from −4 to +21%), so it's probably a little low here, unless other charges screen that pull. The rates at the lowest frequencies typically rose by half, and at most nearly threefold, while some others fell. In 56 more tests it moved the lowest resonance by over 10% in about a tenth, and at most by a factor of two.", "Scattering by the defect's spin, or by its hopping between equivalent distortions, is left out.", "Spin–orbit coupling is left out.", "In r²SCAN, the added resistivity at 1e20 per cm³ changes by 2.6% without the finest mesh of wavevectors, by relaxation times.", "In the small supercell, one k-point leaves a force of up to 0.19 eV/Å in r²SCAN on the structure that was relaxed with several. So the defect feels its periodic images strongly there, and the other methods' differences from r²SCAN are less sure.", "The pure crystal's own force constants and scattering rates were calculated once beforehand, in 392 core-hours, which the runs below leave out.", "VASP prints its BRMIX warning once in a charged cell's first, rough run, since that starts from neutral atoms' density. That one is harmless."], "on r²SCAN": ["Left free, it lost some of the symmetry of r²SCAN's structure in the small supercell, but gained under 1 meV by that. The single k-point lacks that symmetry too and is the likely cause, so it was relaxed again with the symmetry held, and that is the structure used."], "on PBEsol": ["Force constants that should be equal differ from their mean by up to 0.93 eV/Å², or 3.8% of a host atom's stiffness, so they are rough.", "Left free, it lost some of the symmetry of r²SCAN's structure in the small supercell, but gained only 4 meV by that. The single k-point lacks that symmetry too and is the likely cause, so it was relaxed again with the symmetry held, and that is the structure used."]}, "run_times": ["r²SCAN relaxation in VASP, 3 runs (73 to 257 atoms): 1,248 to 3,943 s each on 32 vCPUs (AMD EPYC, Intel Xeon).", "r²SCAN relaxation in VASP (73 atoms): 106 s on 16 vCPUs (Intel Xeon).", "r²SCAN force constants in VASP (73 atoms): 1,344 s on 16 vCPUs (Intel Xeon).", "the change in the force constants, and the supercell's stability, 4 runs: 1 to 3 s each on 4 vCPUs (AMD EPYC, Intel Xeon).", "r²SCAN force constants in VASP, 5 runs (257 atoms): 3,165 to 8,682 s each on 32 vCPUs (AMD EPYC, Intel Xeon).", "the T-matrix, and the Boltzmann equation in phono3py, 3 runs: 230 to 258 s each on 16 vCPUs (Intel Xeon).", "the scattering's phase shifts, for any resonances, 3 runs: 61 to 71 s each on 16 vCPUs (AMD EPYC, Intel Xeon).", "HSE06 relaxation in VASP (73 atoms): 618 s on 16 vCPUs (Intel Xeon).", "HSE06 single point, with the orbitals' phases, in VASP (73 atoms): 295 s on 16 vCPUs (Intel Xeon).", "HSE06 force constants in VASP, 3 runs (73 atoms): 1,370 to 2,505 s each on 16 vCPUs (AMD EPYC).", "PBEsol relaxation in VASP, 2 runs (73 atoms): 115 to 130 s each on 16 vCPUs (Intel Xeon).", "PBEsol force constants in VASP (73 atoms): 707 s on 16 vCPUs (Intel Xeon)."]}